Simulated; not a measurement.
{"formula": "Y4ZrAl5", "space_group": "P4/mmm", "property": "a calculation that gave no result", "of": {"calculation": "magnetocrystalline anisotropy", "settings": {"functional": "r2SCAN", "self-consistent": false}}, "method": {"name": "magnetocrystalline anisotropy, for the crystal as relaxed in r²SCAN", "program": "dft"}, "notes": ["The remaining notes are on the crystal's structure and ground state.", "r²SCAN can give a metal moments that are too large, or that the real one lacks, and can choose the wrong order."], "caution": "The crystal's structure or ground state is in some doubt; see the notes after the results.", "structure": {"cell": {"a": 3.608, "c": 17.345}, "sites": [["Y", "2g", 0, 0, 0.19], ["Y", "2g", 0, 0, 0.3963], ["Zr", "1a", 0, 0, 0], ["Al", "1d", 0.5, 0.5, 0.5], ["Al", "2h", 0.5, 0.5, 0.0816], ["Al", "2h", 0.5, 0.5, 0.293]], "relaxed_in": "r²SCAN", "starting_structure": "a calculated one from the Alexandria database"}, "ground_state": {"method": "r²SCAN", "program": "dft", "energy_above_hull_meV_per_atom": 72, "magnetic_order": "ferromagnetic", "kind_of_order_is_decided_in_this_method": false}, "notes_on_the_results": {"notes": ["The anisotropy is not settled, since the spins' response to spin–orbit coupling could not be solved.", "The remaining notes are on the crystal's structure and ground state.", "The magnetic order is undecided, since the lowest states are too close to rank with confidence."]}, "run_times": {"this_calculation": ["r²SCAN single point with force-theorem magnetic anisotropy, stopped by an error (10 atoms, 200 k-points, spin-polarised): 26 s on 16 vCPUs (AMD EPYC)."]}}